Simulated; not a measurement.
{"formula": "Ti6TaIn3", "space_group": "P2_1/m", "property": "orbital make-up of the electronic states", "method": {"name": "r²SCAN, with Löwdin's projections of the states", "program": "our DFT code", "known_error": "In our tests on 61 crystals, our DFT code and VASP agreed within 0.05 eV on a centre and 1 point on a share nine times in ten, but another choice of orbitals often changes a share by 10 to 60% of itself, and typically moves a centre by 0.1 eV, or by 0.3 for an early metal's d and 0.7 for a metal's p."}, "notes": ["Our DFT code projects the states on free atoms' orbitals, made orthogonal by Löwdin's method, and our own script averages over energy, so counts and shares are approximate.", "A shell's centre is the mean energy of the middle 80% of its filled states, over all its element's atoms, and its marks are the means around their 10% and 90% points. Its count includes its share of the bonds, so a formally empty shell has one too.", "Energies are from the Fermi level, and states are counted down to −17 eV. A shell may have gaps between its marks, so its centre is a mean and needn't be a level. Weight in a distant band can pull a mark far out, and the centre too.", "Densities of states are of both spins, and are converged to about 5%, except beside narrow peaks and in dips. Those at the Fermi level are averaged over about 0.1 eV, so beside a steep edge they take in its tail.", "The rest of the states lies in shells that aren't named, such as most elements' outer s, or in no orbital, as between the atoms. Most metals' empty p shells aren't projected on, so their neighbours' counts and shares take in part of that weight.", "These states are calculated without spin–orbit coupling, which would split In 5p and Ta 5d.", "The remaining notes are on the crystal's structure and ground state.", "r²SCAN can give a metal moments that are too large, or that the real one lacks, and can choose the wrong order."], "values": {"filled_shells": {"Ti 3d": {"electrons_per_atom": 2.9, "centre_eV": -1.27, "lower_mark_eV": -3.3, "upper_mark_eV": -0.3}, "Ta 5d": {"electrons_per_atom": 4.2, "centre_eV": -1.4, "lower_mark_eV": -3.0, "upper_mark_eV": -0.4}, "In 5s": {"electrons_per_atom": 1.2, "centre_eV": -6.15, "lower_mark_eV": -8.1, "upper_mark_eV": -3.1}, "In 5p": {"electrons_per_atom": 2.6, "centre_eV": -2.62, "lower_mark_eV": -5.9, "upper_mark_eV": -0.7}}, "states_at_the_fermi_level_per_eV_per_atom": 0.59, "mean_states_per_eV_per_atom_in_ranges_from_the_fermi_level": {"−1.5 to 0 eV": 1.12, "−0.3 to 0 eV": 0.73, "0 to 0.3 eV": 0.76, "0 to 1.5 eV": 1.08}, "shares_at_the_fermi_level_percent": {"Ti 3d": 79, "Ta 5d": 9, "In 5p": 7, "the rest": 5}, "states_at_the_fermi_level_per_eV_per_atom_of_its_element": {"Ti 3d": 0.78, "Ta 5d": 0.51, "In 5s": 0.008, "In 5p": 0.14}}, "structure": {"cell": {"a": 8.131, "b": 4.718, "c": 10.053, "beta": 106.55}, "sites": [["Ti", "2e", 0.0526, 0.25, 0.3864], ["Ti", "2e", 0.1525, 0.25, 0.6964], ["Ti", "2e", 0.232, 0.25, 0.9851], ["Ti", "2e", 0.455, 0.25, 0.5878], ["Ti", "2e", 0.662, 0.25, 0.1974], ["Ti", "2e", 0.8693, 0.25, 0.8067], ["Ta", "2e", 0.9502, 0.25, 0.1009], ["In", "2e", 0.3442, 0.25, 0.284], ["In", "2e", 0.5514, 0.25, 0.8951], ["In", "2e", 0.7683, 0.25, 0.4943]], "relaxed_in": "r²SCAN", "starting_structure": "a calculated one from the Alexandria database"}, "ground_state": {"method": "r²SCAN", "program": "our DFT code", "energy_above_hull_meV_per_atom": 23, "magnetic_order": "ferrimagnetic"}, "notes_on_the_results": {"notes": ["Within 1.5 eV of the Fermi level the density of states, per eV and atom and averaged over about 0.1 eV, is highest (1.67) at +1.45 eV. Within 1.5 eV of the Fermi level it is lowest (0.59) at the Fermi level."]}, "run_times": {"this_property": ["Our DFT code, r²SCAN single point with density of states (20 atoms, 160 k-points, 882-point k-mesh for the density of states, spin-polarised): 4.6 min on 16 vCPUs (AMD EPYC)."]}}